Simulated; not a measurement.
{"formula": "ScV(PO4)2", "space_group": "C2/m", "property": "effective masses", "method": {"name": "r²SCAN+U without spin–orbit coupling or phonons, as the bare bands' conductivity masses, averaged over each edge's carriers at 300 K", "program": "The DFT code and BoltzTraP2 26.3.1"}, "notes": ["A carrier's mass is the harmonic mean over directions.", "The distance to the next band is the least at one k-point, among the states within 0.1 eV of the edge.", "The masses are averaged over magnetic domains.", "The moments are held in their order, which a real crystal may have lost at 300 K. Another order, even of nearly the same energy, can halve or double a heavy mass.", "Values are capped at 50 mₑ. A heavier mass is only rough, and the interpolation's noise can make it far too light.", "These masses can depend strongly on the U, and with the same U two codes differed by a quarter in one of our tests. Real carriers in such a crystal may hop as small polarons, which are left out.", "The remaining notes are on the crystal's structure and ground state.", "In our tests on oxides, the gap in r²SCAN with a U missed measured ones by 0.5 eV on average, and was about as often too wide as too narrow.", "r²SCAN+U can choose the wrong magnetic order, or give one to a crystal that really has none."], "caution": "Some of these results are doubtful; see the notes after them.", "structure": {"cell": {"a": 7.895, "b": 5.27, "c": 6.491, "beta": 90.73}, "sites": [["Sc", "2a", 0, 0, 0], ["V", "2c", 0, 0, 0.5], ["P", "4i", 0.3519, 0, 0.7425], ["O", "4i", 0.2413, 0, 0.5491], ["O", "4i", 0.2523, 0, 0.9401], ["O", "8j", 0.0338, 0.2577, 0.2588]], "relaxed_in": "r²SCAN+U (U = 1 eV on V)", "starting_structure": "a calculated one from the Alexandria database"}, "values": {"electron_mass_mₑ": "over 50", "electron_masses_by_direction_mₑ": {"normal to the bc plane": "over 50", "along b": "over 50", "along c": "over 50"}, "electron_density_of_states_mass_mₑ": 31, "effective_density_of_conduction_states_at_300_K_per_cm3": 4.4e+21, "distance_to_the_next_conduction_band_of_its_spin_eV": 1.26, "hole_mass_mₑ": 16, "hole_masses_by_direction_mₑ": {"at 4° from the normal to the bc plane": 8.4, "along b": 16, "at 4° from c": "over 50"}, "hole_density_of_states_mass_mₑ": 11, "effective_density_of_valence_states_at_300_K_per_cm3": 9.6e+20, "distance_to_the_next_valence_band_of_its_spin_eV": 0.49}, "ground_state": {"method": "r²SCAN+U", "program": "dft", "energy_above_hull_meV_per_atom": 31, "magnetic_order": "antiferromagnetic"}, "notes_on_the_results": {"notes": ["Electrons: 130 mₑ normal to the bc plane, 210 along b and 310 along c, with a harmonic mean of 190. Their density-of-states mass, with all bands and valleys, is 31.4 mₑ. At the edge's own wavevector, the next band of its spin lies 1.36 eV higher. Among the states within 0.1 eV of the edge, that vertical distance falls to about 1.26 eV.", "Holes: 8.39 mₑ at 4° from the normal to the bc plane, 16.1 along b and 94 at 4° from c, with a harmonic mean of 15.6. Their density-of-states mass, with all bands and valleys, is 11.4 mₑ. At the edge's own wavevector, the next band of its spin lies 0.60 eV lower. Among the states within 0.1 eV of the edge, that vertical distance falls to about 0.49 eV.", "HSE06 puts a band edge in another valley, so the masses may differ from these.", "The gap of these bands, 1.74 eV, is well under HSE06's, 3.44, but HSE06 can overstate the gaps of such compounds, so either may be the nearer.", "The magnetic cell is twice as large as the crystal's primitive cell. That folds the bands, so the next band can be the same one, brought from another wavevector."], "on_the_method": {"known_error": "We have no test on magnets or on bands as narrow as its electrons' and holes', whose masses depend strongly on the functional and the U, and whose real carriers often hop as small polarons."}}, "run_times": {"this_property": ["r²SCAN+U single point with band energies, 5 runs (24 atoms, 144 k-points, spin-polarised): from 27 s (bands at 1 k-point) to 66 s (bands at 320 k-points) on 16 vCPUs (AMD EPYC), summing to 4.4 min.", "BoltzTraP2, band interpolation and Boltzmann transport (24 atoms, 4 bands, 186 irreducible k-points): 3 s on 4 vCPUs (Intel Xeon).", "Together these used 71 vCPU-minutes."]}}